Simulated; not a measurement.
{"formula": "LaAgOS", "space_group": "P4bm", "property": "orbital make-up of the electronic states", "method": {"name": "r²SCAN, with Löwdin's projections of the states", "program": "our DFT code", "known_error": "In our tests on 61 crystals, our DFT code and VASP agreed within 0.05 eV on a centre and 1 point on a share nine times in ten, but another choice of orbitals often changes a share by 10 to 60% of itself, and typically moves a centre by 0.1 eV, or by 0.3 for an early metal's d and 0.7 for a metal's p."}, "notes": ["Our DFT code projects the states on free atoms' orbitals, made orthogonal by Löwdin's method, and our own script averages over energy, so counts and shares are approximate.", "A shell's centre is the mean energy of the middle 80% of its filled states, over all its element's atoms, and its marks are the means around their 10% and 90% points. Its count includes its share of the bonds, so a formally empty shell has one too.", "What a shell has below the lowest energy that is counted, as in the 2s bands of N, O and F, is left out, so its count can be short.", "Energies are from the valence-band top, and states are counted down to −12 eV. A shell may have gaps between its marks, so its centre is a mean and needn't be a level. Weight in a distant band can pull a mark far out, and the centre too.", "The shares of the highest filled and the lowest empty state are means over any states that are degenerate with them. Those within 0.3 eV can differ, since a flatter band nearby can outweigh that state.", "The d shell of La is wide enough to take in part of the neighbours' states, so its weight in the filled states can be too high.", "The f shell of La is empty in the free atom, so its count is mixed in from other states, and its weight in the filled states depends much on the projection.", "The remaining notes are on the crystal's structure and ground state.", "r²SCAN puts Cu's and Ag's filled d levels too high, so such a compound's gap is typically 0.6 to 1.1 eV too narrow, and can close."], "caution": "Some of these results are doubtful; see the notes after them.", "structure": {"cell": {"a": 5.73, "c": 9.263}, "sites": [["Ag", "4c", 0.1933, 0.6933, 0], ["La", "2a", 0, 0, 0.3728], ["La", "2b", 0.5, 0, 0.6405], ["O", "4c", 0.2496, 0.7496, 0.5097], ["S", "2a", 0, 0, 0.8203], ["S", "2b", 0.5, 0, 0.2116]], "relaxed_in": "r²SCAN", "starting_structure": "a calculated one from the Open Quantum Materials Database"}, "values": {"filled_shells": {"Ag 4d": {"electrons_per_atom": 9.8, "centre_eV": -3.58, "lower_mark_eV": -4.7, "upper_mark_eV": -1.7}, "La 5d": {"electrons_per_atom": 1.3, "centre_eV": -2.98, "lower_mark_eV": -4.3, "upper_mark_eV": -1.5}, "La 4f": {"electrons_per_atom": 0.2, "centre_eV": -2.09, "lower_mark_eV": -3.2, "upper_mark_eV": -0.7}, "O 2p": {"electrons_per_atom": 4.7, "centre_eV": -2.56, "lower_mark_eV": -3.4, "upper_mark_eV": -1.6}, "S 3p": {"electrons_per_atom": 4.9, "centre_eV": -2.22, "lower_mark_eV": -4.6, "upper_mark_eV": -0.5}}, "shares_within_0.3_eV_of_the_valence_band_top_percent": {"S 3p": 68, "Ag 4d": 19, "O 2p": 6, "La 5d": 2, "La 4f": 1, "the rest": 3}, "shares_within_0.3_eV_of_the_conduction_band_bottom_percent": {"S 3p": 27, "Ag 4d": 5, "La 5d": 3, "O 2p": 1, "La 4f": 1, "the rest": 62}, "shares_of_the_highest_filled_state_percent": {"S 3p": 69, "Ag 4d": 17, "O 2p": 10, "La 5d": 1, "La 4f": 1, "the rest": 2}, "shares_of_the_lowest_empty_state_percent": {"S 3p": 24, "Ag 4d": 5, "La 5d": 2, "La 4f": 1, "the rest": 68}}, "ground_state": {"method": "r²SCAN", "program": "our DFT code", "energy_above_hull_meV_per_atom": 0, "magnetic_order": "none"}, "notes_on_the_results": {"notes": ["The rest of the states lies in shells that aren't named, such as most elements' outer s, or in no orbital, as between the atoms. At the conduction-band bottom it is so large that the named shells are a poor description. Most metals' empty p shells aren't projected on, so their neighbours' counts and shares take in part of that weight.", "The remaining notes are on the crystal's structure and ground state.", "The crystal's relaxation began in space group Pba2 with 16 atoms in the primitive cell, and ended within 0.03 Å of the higher symmetry of space group P4bm."]}, "run_times": {"this_property": ["Our DFT code, r²SCAN single point with density of states (16 atoms, 75 k-points, 600-point k-mesh for the density of states): 45 s on 16 vCPUs (AMD EPYC)."]}}